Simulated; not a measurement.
{"material": "amorphous Sc₅₀Y₅₀ oxide", "nominal_atomic_percent": {"O": 60.0, "Sc": 20.0, "Y": 20.0}, "how_its_cells_were_made": "The learned potential PET-MAD-S 1.6 cooled 6 melts of about 100 atoms (starting temperature 3700 to 4300 K) at 81 to 280 K/ps, with its pressure corrected to DFT's, to 45% of their starting temperature, and then to 300 K in a few ps. VASP, in r²SCAN+rVV10 without spin, then relaxed each glass's atoms and volume at 0 K. Springs kept the hot anions from pairing. So fast a quench leaves more disorder than a real glass has, and the composition may really crystallise or unmix.", "remarks": ["Some of these results are doubtful; see the notes after them."], "cell": "Number 5 of 5. One cell's values scatter about the glass's.", "atoms_in_the_cell": {"O": 60, "Sc": 20, "Y": 20}, "structure": {"method": "A learned potential's quench, last relaxed in r²SCAN+rVV10 by our DFT code.", "cubic_cell_side_angstrom": 11.022, "positions_angstrom": {"O": [[0.07, 10.06, 2.11], [7.55, 8.88, 1.78], [1.15, 1.18, 5.23], [4.61, 6.7, 2.83], [10.68, 6.57, 5.65], [9.47, 0.04, 9.34], [3.14, 6.14, 5.15], [2.41, 3.83, 3.62], [8.06, 5.71, 10.34], [6.45, 1.04, 5.36], [5.79, 0.84, 1.74], [4.38, 3.81, 6.92], [4.76, 9.51, 0.68], [7.86, 3.43, 2.53], [7.36, 6.15, 1.97], [7.46, 8.43, 10.11], [1.42, 4.12, 6.35], [9.47, 1.25, 6.77], [2.79, 3.42, 0.75], [2.11, 6.09, 0.24], [1.61, 8.87, 4.8], [1.25, 2.02, 8.54], [9.74, 7.9, 3.12], [10.49, 8.37, 10.47], [9.23, 1.06, 3.77], [1.84, 9.81, 7.43], [5.15, 3.61, 1.98], [7.27, 6.56, 4.68], [4.9, 6.53, 7.49], [2.77, 4.48, 8.86], [1.93, 7.02, 7.78], [3.46, 0.65, 4.0], [9.82, 3.53, 8.31], [3.55, 1.55, 9.94], [7.43, 10.12, 7.11], [8.79, 0.02, 0.99], [7.21, 4.66, 7.91], [5.21, 9.09, 3.59], [2.7, 8.36, 10.02], [8.43, 2.92, 10.76], [2.97, 0.63, 1.27], [5.08, 6.19, 10.79], [10.77, 5.82, 8.95], [4.89, 9.98, 8.81], [5.16, 3.73, 4.55], [10.78, 4.12, 3.68], [0.5, 3.69, 10.51], [1.4, 6.4, 2.93], [6.23, 1.48, 8.34], [10.21, 9.24, 6.82], [8.04, 9.6, 4.39], [0.42, 2.02, 1.54], [9.96, 5.3, 1.19], [1.08, 0.01, 10.2], [4.14, 9.29, 5.99], [8.58, 4.14, 5.43], [2.74, 8.94, 2.5], [3.78, 1.05, 6.86], [8.17, 7.22, 7.47], [5.23, 3.46, 10.3]], "Sc": [[2.73, 10.69, 5.77], [4.56, 2.54, 8.51], [3.62, 4.8, 10.55], [0.79, 8.27, 3.01], [4.38, 2.16, 0.75], [4.11, 4.78, 3.25], [9.05, 9.92, 2.76], [5.58, 10.99, 7.11], [0.86, 3.9, 8.41], [1.58, 2.01, 10.66], [9.71, 4.51, 10.29], [3.61, 8.03, 4.26], [0.82, 8.16, 6.52], [10.53, 10.3, 0.02], [1.18, 5.33, 4.65], [1.09, 7.09, 9.79], [8.17, 0.18, 5.57], [4.35, 10.49, 2.5], [6.51, 7.65, 3.1], [3.18, 5.44, 7.1]], "Y": [[3.72, 8.4, 7.92], [6.79, 4.42, 0.67], [3.12, 2.64, 5.43], [9.28, 2.05, 1.63], [3.69, 7.58, 0.92], [6.22, 4.96, 6.08], [0.24, 0.28, 7.89], [1.45, 0.67, 2.87], [8.83, 7.96, 5.43], [6.56, 6.54, 9.03], [3.26, 10.45, 10.3], [8.73, 9.11, 8.49], [0.99, 4.49, 1.66], [6.31, 2.21, 3.5], [8.78, 7.26, 0.69], [6.76, 10.17, 0.24], [8.32, 1.98, 8.65], [10.3, 2.53, 5.17], [8.84, 5.22, 3.42], [9.27, 5.32, 7.23]]}}, "density": {"method": "The volume that VASP's r²SCAN+rVV10 gave after the learned potential's quench.", "known_error": "It was 4% from the measured density (root mean square) in 45 oxide glasses and dense films.", "g_per_cm3": 4.51}, "thermal_conductivity": {"method": "Calculated by the harmonic theory of Allen and Feldman, in r²SCAN+rVV10 without spin, by our plane-wave PAW DFT code. That relaxed the cell's atoms again at its volume, to 0.003 eV/Å, and found its force constants by perturbation theory, at 500 eV and Γ. They were interpolated to 4×4×4 wavevectors, with the long-ranged forces of the Born charges. A mode's diffusivity sums its couplings to the others by the heat flux, and we gave that sum's delta function a Gaussian's standard deviation of 1.1 meV, which is four spacings of the lower half of the modes. The modes have Bose–Einstein statistics, and the structure is frozen at every temperature. Anharmonicity, the long free paths of sound waves, any electrons' heat and a film's interfaces are left out.", "known_error": "It usually reads low, and it failed its check on films. For about 55 bulk oxide glasses at room temperature, it gave a median 0.8 of the measured value, and 0.65 to 1.1 for eight in ten. About a quarter of those were measured as diffusivities, which we multiplied by our own heat capacities. For 19 oxide and nitride films the median was 0.8 too, but that range was 0.5 to 1.6, and it predicted the changes between one laboratory's films no better than assuming none. In–Zn and In–Ga–Zn oxides read 0.45 to 0.75, and no oxide of Hf or Zr could be checked. Other temperatures are nearly unchecked, and the cold values can be much lower still, as Si₃N₄'s was at 100 K.", "at_300_k_w_per_m_k": 1.03, "along_x_y_and_z_at_300_k_w_per_m_k": [1.0, 1.08, 1.01], "by_temperature_w_per_m_k": {"100 K": 0.511, "150 K": 0.725, "200 K": 0.869, "250 K": 0.965, "300 K": 1.03, "400 K": 1.11, "500 K": 1.15, "600 K": 1.17}}, "dielectric_response": {"method": "Perturbation theory in r²SCAN+rVV10 by our DFT code, on a shifted 2×2×2 mesh, with the ions' part from the harmonic modes at Γ. One soft mode can dominate that part in a cell.", "known_error": "These weren't themselves checked against measurements. In 356 oxide cells both constants were a median 2% above those of a method in VASP, whose static constant erred by about 25% against measured oxides. That one was 1.6 to 1.8 times too high for five of nine films with much La or Zr, and only 0.4 to 0.6 of the four highest measured constants, those of Nb₂O₅, SrTa₂O₆, LaLuO₃ and a bismuth borate.", "electronic_dielectric_constant": 4.08, "static_dielectric_constant": 20.1, "mean_born_charges_e": {"O": -2.45, "Sc": 3.59, "Y": 3.77}}, "notes_on_the_results": {"remarks": ["2 of the 6 melts showed Bragg peaks at first, and ended amorphous only when cooled again, faster.", "1 of the 6 melts ended with crystallites or stacked layers, and is left out."]}, "run_times": ["r²SCAN+rVV10 relaxation, perturbation theory with a field and Allen–Feldman sums in our DFT code (100 atoms): 682 s on 16 vCPUs (AMD EPYC)."]}